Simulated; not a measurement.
{"formula": "Rb2Zn2Te2S", "space_group": "C2/m", "property": "spin–orbit splittings at the band edges", "method": {"name": "r²SCAN with spin–orbit coupling", "program": "dft", "known_error": "In our tests on 11 semiconductors with no atom heavier than tellurium, r²SCAN's split-off energies were typically 5% under the measured ones (in Carrier and Wei, arXiv:cond-mat/0403409), while its gaps are usually too narrow, and its spin splittings have had only one test against measurement (Sakano et al., arXiv:1205.3005)."}, "notes": ["The bands, and so the gap, were made self-consistent with spin–orbit coupling, with no atom moved.", "The crystal has an inversion, which with time reversal keeps every level twofold, so no band's spins are split.", "Coordinates of k are in the reciprocal axes of the conventional cell.", "The remaining notes are on the crystal's structure and ground state.", "The gap in r²SCAN+rVV10 is typically 20 to 30% too narrow, by our tests.", "With spin–orbit coupling a gap in r²SCAN+rVV10 is usually too narrow, so it needn't be nearer the real one than the gap without."], "caution": "Some of these results are doubtful; see the notes after them.", "structure": {"cell": {"a": 13.767, "b": 4.363, "c": 8.433, "beta": 121.61}, "sites": [["Rb", "4i", 0.4439, 0, 0.6816], ["Zn", "4i", 0.1829, 0, 0.0671], ["Te", "4i", 0.1942, 0, 0.7501], ["S", "2a", 0, 0, 0]], "relaxed_in": "r²SCAN+rVV10", "starting_structure": "a guess, made by putting other elements into a known structure and scaling its cell"}, "values": {"r²SCAN_gap_without_the_coupling_eV": 1.89, "r²SCAN_gap_with_the_coupling_eV": 1.76, "valence_top_at": "Γ", "conduction_bottom_at": "near k = (1.08, 0, −0.21)", "valence_spin_splitting_meV": 0, "valence_spin_splitting_coefficient_α_eV_Å": 0, "conduction_spin_splitting_meV": 0, "conduction_spin_splitting_coefficient_α_eV_Å": 0}, "ground_state": {"method": "r²SCAN+rVV10", "program": "dft", "energy_above_hull_meV_per_atom": 39, "magnetic_order": "none"}, "notes_on_the_results": {"notes": ["Without the coupling, the valence edge at Γ has three levels within 351 meV. With it, the second pair of levels there lies 241 meV lower than the first, and the third 725 meV lower. The closest fit to one threefold level has a split-off energy of 553 meV. That doesn't count as a value, since levels so far apart may be unrelated, and fit by chance.", "Without the coupling, the conduction edge isn't a threefold level that lies clear of the other bands, so it gets no split-off energy."]}, "run_times": {"this_property": ["r²SCAN single point, 2 runs (7 atoms): 6 s (48 k-points) and 16 s (200 k-points) on 4 vCPUs (Intel Xeon).", "r²SCAN single point with band energies, 2 runs (7 atoms, 48 k-points): 14 s (bands at 30 k-points) and 16 s (bands at 89 k-points) on 4 vCPUs (Intel Xeon).", "r²SCAN+SOC single point with band energies (7 atoms, 48 k-points, with a search for the band edges over many further k-points): 10 s on 16 vCPUs (Intel Xeon).", "Together these used 6.1 vCPU-minutes."]}}